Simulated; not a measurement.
{"formula": "Fr2RbScF6", "space_group": "Fm-3m", "property": "spin–orbit splittings at the band edges", "method": {"name": "r²SCAN with spin–orbit coupling", "program": "dft", "known_error": "In our tests on 11 semiconductors with no atom heavier than tellurium, r²SCAN's split-off energies were typically 5% under the measured ones (in Carrier and Wei, arXiv:cond-mat/0403409), while its gaps are usually too narrow, and its spin splittings have had only one test against measurement (Sakano et al., arXiv:1205.3005)."}, "notes": ["The bands, and so the gap, were made self-consistent with spin–orbit coupling, with no atom moved.", "The crystal has an inversion, which with time reversal keeps every level twofold, so no band's spins are split.", "Coordinates of k are in the reciprocal axes of the conventional cell.", "The remaining notes are on the crystal's structure and ground state.", "Nearly all the compounds of Fr from which the hull is built are copies of like elements' compounds, so a missing competing phase is likelier than usual.", "The gap of a halide in r²SCAN is typically 25 to 35% too narrow, by our tests."], "values": {"r²SCAN_gap_without_the_coupling_eV": 7.21, "r²SCAN_gap_with_the_coupling_eV": 7.15, "valence_top_at": "near k = (0.23, 0.23, 0.23)", "conduction_bottom_at": "Γ", "valence_spin_splitting_meV": 0, "valence_spin_splitting_coefficient_α_eV_Å": 0, "conduction_spin_splitting_meV": 0, "conduction_spin_splitting_coefficient_α_eV_Å": 0}, "structure": {"cell": {"a": 9.443}, "sites": [["Fr", "8c", 0.25, 0.25, 0.25], ["Rb", "4a", 0, 0, 0], ["Sc", "4b", 0.5, 0.5, 0.5], ["F", "24e", 0.2858, 0, 0]], "relaxed_in": "r²SCAN", "starting_structure": "a guess, made by putting other elements into another crystal's structure, with its cell estimated from like compounds, by learned potentials and a fit to DFT's volumes"}, "ground_state": {"method": "r²SCAN", "program": "dft", "energy_above_hull_meV_per_atom": 0, "magnetic_order": "none"}, "notes_on_the_results": {"notes": ["Without the coupling, neither edge is a threefold level that lies clear of the other bands, so no split-off energy is given."]}, "run_times": {"this_property": ["r²SCAN+SOC single point with band energies (10 atoms, 4×4×4 k-mesh, with a search for the band edges over many further k-points): 40 s on 16 vCPUs (Intel Xeon)."]}}